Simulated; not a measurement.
{"formula": "Eu2SAt2", "space_group": "R-3m", "property": "band gap", "method": {"name": "HSE06, without phonons or spin–orbit coupling", "program": "our DFT code", "known_error": "In our tests on three rock-salt chalcogenides of divalent europium, HSE06's gap was 1 to 1.5 eV narrower than the measured one, and we have no test on its other compounds."}, "notes": ["The least direct gap is taken within one spin.", "With divalent europium this gap depends on the code: VASP's is usually about 0.3 eV narrower than our DFT code's.", "HSE06 with spin–orbit coupling isn't set up here for magnets.", "Spin–orbit coupling, which is left out, may change this gap.", "Coordinates of k are in the reciprocal axes of the conventional cell.", "The remaining notes are on the crystal's structure and ground state.", "Nearly all the compounds of At from which the hull is built are copies of like elements' compounds, so a missing competing phase is likelier than usual.", "r²SCAN can make the volume of a compound of divalent Eu 5% too small. Spin–orbit coupling, left out unless a result names it, is strong in At. In our r²SCAN tests it raised four astatides' formation energies by 0.2 eV per At atom, lowered KAtF₄'s by as much, and narrowed the astatides' gaps by up to 0.9 eV."], "caution": "The crystal's structure or ground state is in some doubt; see the notes after the results.", "structure": {"cell": {"a": 4.378, "c": 32.489}, "sites": [["Eu", "6c", 0, 0, 0.3824], ["S", "3a", 0, 0, 0], ["At", "6c", 0, 0, 0.2198]], "relaxed_in": "r²SCAN+rVV10", "starting_structure": "a guess, made by putting other elements into a structure that a learned potential had relaxed, and scaling its cell"}, "values": {"band_gap_eV": 1.5, "gap_type": "indirect", "valence_top_at": "Γ", "conduction_bottom_at": "zone-boundary point k = (0.5, 0, 0.5)", "least_direct_gap_eV": 1.75, "least_direct_gap_at": "zone-boundary point k = (0.5, 0, 0.5)", "band_gap_with_spin_orbit_eV": null}, "ground_state": {"method": "r²SCAN+rVV10", "program": "our DFT code", "energy_above_hull_meV_per_atom": 45, "band_gap_eV": 0.0, "band_gap_with_spin_orbit_eV": 0.0, "magnetic_order": "ferromagnetic", "kind_of_order_is_decided_in_this_method": false}, "notes_on_the_results": {"notes": ["Both edges belong to the majority spin.", "The structure was relaxed as a metal's, since r²SCAN+rVV10 leaves it no gap.", "The remaining notes are on the crystal's structure and ground state.", "The magnetic order is undecided, since the lowest states are too close to rank with confidence.", "r²SCAN puts europium's filled 4f states too high, which often closes a gap, and then makes its magnetic order unreliable. In that functional the crystal's electrons nearly fill whole bands, so the real one may well be a semiconductor.", "Spin–orbit coupling takes the ground state's density of states at the Fermi level from 0.13 to 1.31 per eV per atom. So large a change may come from a sharp peak, and is then unreliable.", "r²SCAN+rVV10 can choose the wrong magnetic order in a metal."]}, "run_times": {"this_property": ["Our DFT code, HSE06 single point with band energies (5 atoms, 100 k-points, bands at 3 k-points, spin-polarised): 67 s on 16 vCPUs (Intel Xeon)."]}}